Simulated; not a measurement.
{"formula": "BaCaO2", "space_group": "Pnma", "property": "point defect", "of": {"defect": "interstitial Ba"}, "method": {"name": "DD-RSH-CAM supercell at one k-point, with the atoms held where r²SCAN left them after a search in PBEsol, and corrected for its size", "program": "VASP 6.6.1, with our DFT code for the band gap and the permittivities, and pydefect 0.10.1 for the correction"}, "notes": ["Charges from +2 to 0 were calculated, in a supercell of 64 atoms whose images lie 9.7 Å apart. There, at one mean-value k-point, away from Γ, VASP relaxed nine defect structures with PBEsol, and then, with r²SCAN, the best at each charge that the defect held. A relaxation stops, often at its first step in the second functional, once it is predicted to gain under 4 meV more in the first or 8 meV in the second, and that gain is counted. One that runs out of steps may have up to 50 meV left. The size correction (after Kumagai and Oba) uses a static permittivity of 15.0 to 18.8 by axis.", "VASP then ran DD-RSH-CAM on four of the defect's structures and on the perfect cell, with the atoms held. Those are the states that were stable in r²SCAN or might become so, and the hybrid hasn't tested any other charge. The valence-band top is the perfect cell's highest level, moved by r²SCAN's step from its k-point to the true top, and the gap of 5.7 eV is DD-RSH-CAM's by our DFT code. DD-RSH-CAM's share of exact exchange falls from 100% at short range to 26% at long range, which is the inverse of the crystal's electronic permittivity, and is half way between at 0.4 Å.", "Each charge's spin was chosen at a k-point that splits degenerate levels, and in PBEsol unless another came close there, so a higher one may be the true one. Only its likeliest places were calculated, so a lower one may have been missed. Only the nearest neighbours are listed, so longer bonds may be left out.", "In our tests on nine oxides of Zn, Cd or main-group metals, DD-RSH-CAM's gap was always wider than the measured one, by 0.7 eV on average. So this gap may be too wide, and levels may lie nearer one edge or both than is given.", "The remaining notes are on the crystal's structure and ground state.", "The gap in r²SCAN is typically 20 to 30% too narrow, by our tests."], "caution": "Some of these results are doubtful; see the notes after them.", "structure": {"cell": {"a": 6.256, "b": 3.713, "c": 12.127}, "sites": [["Ba", "4c", 0.0896, 0.25, 0.1421], ["Ca", "4c", 0.413, 0.25, 0.8926], ["O", "4c", 0.1561, 0.25, 0.752], ["O", "4c", 0.2158, 0.25, 0.4817]], "relaxed_in": "r²SCAN", "starting_structure": "a calculated one from the Materials Project"}, "values": {"host_band_gap_eV": 5.66, "stable_charges": [2, 1, 0], "further_charges_may_be_stable": true, "transition_levels": [{"charges": "+2/+1", "above_valence_band_eV": 4.52, "below_conduction_band_eV": 1.14}, {"charges": "+1/0", "above_valence_band_eV": 5.01, "below_conduction_band_eV": 0.65}]}, "ground_state": {"method": "r²SCAN", "program": "our DFT code", "energy_above_hull_meV_per_atom": 59, "magnetic_order": "none"}, "notes_on_the_results": {"notes": ["As the Fermi level rises through the gap, the defect's charge goes from +2 to +1, then 0. (+2/+1) lies 4.52 eV above the valence-band top and 1.14 eV below the conduction-band bottom. (+1/0) lies 5.01 eV above the valence-band top and 0.65 eV below the conduction-band bottom. No negative state was found to be stable in the gap.", "Counting from the valence-band top, the study from r²SCAN's energies, in HSE06's gap of 4.3 eV, has (+2/+1) at 3.41 eV; (+1/0) unsettled at 4.03 eV. That puts (+2/+1) 0.86 eV below HSE06's conduction-band bottom. That study's energy at a charge of +1 isn't plain r²SCAN's, whose self-interaction tends to spread a carrier. The trapped electron's energy is taken from its orbital, as calculated in the same structure without that carrier. Not all of that study's levels are settled.", "At a charge of +2, it has 4 O at 2.44 to 2.56 Å, 1 Ca at 2.83 Å and 1 Ba at 2.98 Å, and 3 Ba atoms have moved 0.7 Å away from it. At a charge of +1, with one unpaired electron and 58% of the atoms' spin on two Ba, it has 3 O at 2.46 Å, 1 Ca at 2.87 Å and 1 Ba at 2.99 Å, and one Ba atom has moved 1.4 Å away from it. At a charge of 0, with two unpaired electrons and 63% of the atoms' spin on two Ba, it has 4 O at 2.49 to 2.96 Å, 1 Ca at 2.83 Å and 1 Ba at 2.95 Å, and one Ba atom has moved 1.2 Å away from it.", "With self-interaction taken out, the study in r²SCAN traps an electron 0.86 eV from the conduction-band bottom, at a charge of +1. Methods can differ by half an eV or more on such a carrier, even on one structure.", "No run was made at a negative charge, since the search stops where PBEsol shows no level of the defect's own for more electrons, so such a state isn't ruled out."], "on_the_method": {"known_error": "This sort of defect wasn't checked systematically, but donors' levels deeper than 0.1 eV were 0.4 eV from measured ones on average, and anion vacancies' 0.2 eV."}}, "run_times": {"this_property": ["Our DFT code, r²SCAN DFPT permittivity and Born charges with their ground state (16 atoms, 30 k-points, further k-points of its own for the field's response): 13 s on 16 vCPUs (AMD EPYC).", "Our DFT code, RPA@r²SCAN dielectric matrix at one q-point with its ground state (16 atoms, 4 k-points, 1,175 empty bands, 150 eV screening cutoff): 52 s on 16 vCPUs (AMD EPYC).", "Our DFT code, DD-RSH-CAM single point (16 atoms, 30 k-points): 51 s on 16 vCPUs (AMD EPYC).", "Our DFT code, DD-RSH-CAM's screened stand-in single point with band energies (16 atoms, 30 k-points, bands at 1 k-point): 92 s on 16 vCPUs (AMD EPYC).", "Our DFT code, r²SCAN single point (16 atoms, 30 k-points): 11 s on 4 vCPUs (AMD EPYC).", "Our DFT code, HSE06 single point with band energies (16 atoms, 30 k-points, bands at 1 k-point): 40 s on 16 vCPUs (AMD EPYC).", "Our DFT code, r²SCAN single point with band energies (16 atoms, 64 k-points, bands at 4 k-points): 14 s on 4 vCPUs (AMD EPYC).", "Our DFT code, r²SCAN DFPT Γ-point phonons, permittivity and Born charges with their ground state (16 atoms, 30 k-points, further k-points of its own for the field's response): 34 s on 16 vCPUs (AMD EPYC).", "pydefect, finite-size charge corrections, 18 runs: 2 to 7 s each on 4 vCPUs (AMD EPYC), summing to 61 s.", "Its runs, timed or not, include those on the perfect crystal, and the semilocal search for the defect's structures."]}}